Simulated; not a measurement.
{"compound": "V2(OiPr)8", "formula": "C24H56O8V2", "g_per_mol": 574.6, "ligands_with_charges_guessed_from_their_bond_lengths": {"OiPr": "CC(C)[O-], bound 6 by 1 O, 2 by 1 O to 2 metal atoms"}, "crystal": "The start is a measured structure (at 173 K, Westrup et al., 2011, doi:10.1039/c0dt01547d; COD 7015367). As it's used here, it's in P-1 and is made of molecules, with 1 C24H56O8V2 in a primitive cell.", "method": "Plane-wave PAW DFT in VASP 6.6.1, at 520 eV, without spin–orbit coupling. rev-vdW-DF2 relaxed the crystal, with its cell and in its starting symmetry unless a mode at Γ proved clearly unstable, and the free molecule. r²SCAN-D4, r²SCAN+rVV10 and, in all but the dearest crystals, PBE0-D4 are single points on those structures. The compound is taken to stay this crystal and to evaporate whole: melting, other crystal forms, the loss of a ligand and decomposition weren't calculated, so a value doesn't show that it can be sublimed. Each molecule is in a cube that keeps it over 9 Å from its images, with a dipole correction. The crystal's k-mesh is 2×2×2 for its energies, in a primitive cell of 9.5×9.4×9.8 Å. PBE0's exact exchange is cut off at 7 Å in both phases. No other size of molecule was tried in the vapour. Every method shares rev-vdW-DF2's harmonic vibrations. The crystal has no thermal expansion or disorder, which overstates the entropy of sublimation and the pressure. The gas is ideal, with one conformer and any mirror image. Above its melting point the real pressure is the liquid's, which is lower. The vibrations come from finite differences, of 0.007 Å in the gas and 0.015 Å in the crystal, in a cell of 180 atoms at one k-point, with Phonopy and no dipole–dipole correction. Imaginary modes count as real, and none as under 8 cm⁻¹. By our own approximation, each group that can turn has a weak further spring, so that its entropy tends to a free rotor's and doesn't grow without limit.", "known_errors": ["In a check against measurements, rev-vdW-DF2 met our marks for enthalpies and temperatures, but missed our mark for changes between like compounds. They're mostly halides, carbonyls, cyclopentadienyls and β-diketonates, with no amide or alkoxide. Some vibrations, single points and gases' shapes were redone after its first scores.", "On 69 measured crystals the enthalpy's mean error was 13% in rev-vdW-DF2, 13% in r²SCAN-D4, 19% in r²SCAN+rVV10 and 11% in PBE0-D4, with biases of +8%, +3%, +17% and +3%. Part of that is the measurements', as two of one compound differ by 13% on average, in the 39 that have several. In rev-vdW-DF2 the change between 92 like pairs was off by 14 kJ/mol (81% of its mean size), with the right sign in 40 of the 53 changes of 10 kJ/mol or more.", "On 29, the kelvins at which a measured pressure is reached were off by 8%, 12%, 8% and 12%, in that order of methods, and the pressures by a mean 1.0, 1.6, 1.0 and 1.7 powers of ten. For the 16 metal-organics, hypothetical packings included, log10 of the calculated pressure over the measured one averaged +1.2, +1.9, +0.1 and +2.4, and 9 M(acac)3's entropies of sublimation were 12 to 20% too high, which r²SCAN+rVV10's high enthalpies offset.", "Hypothetical packings were off by 24% in 25 enthalpies and 15% in 6 temperatures, in rev-vdW-DF2. The worst temperature, ZrBr4's, was off by -44%.", "A second DFT program, our DFT code, repeated 44 early crystals' static energies on the same structures. It differed by a mean 1.5% in r²SCAN+rVV10, but was always lower in rev-vdW-DF2: by 4 to 7% for compounds with carbon, and by up to 18% for halides.", "In small crystals, 680 eV (six tested) or finer grids (five) moved the static energies by 0.6% at most. Another 3 Å on the least vacuum and the mesh's least repeat (eleven) moved them by up to 0.3%, or 2% in SbI3. A larger cell for the vibrations moved six crystals' entropies by up to 1.6%, and their lowest optical modes by up to 7%, but in 39 whose first cell had forces of over 0.04 eV/Å it moved the entropy by up to 6%, and in 17 of those a low mode by 10 to 58%. ", "For a random 30 early molecules of over 35 atoms, a longer search of the gas's shapes, from another seed, gained at most 0.6 kJ/mol (0.3% of the static energy). "], "spin": {"net_unpaired_electrons": "2", "about": "The lowest that was found in r²SCAN, for the molecule in its starting shape. It's held in both phases, with the crystal's molecules parallel. The others may differ in a metal's own spin, and so needn't be a ladder of couplings. The monomer's spin was chosen separately.", "others_in_kJ_per_mol_above_it": {"0 (opposed spins)": 1, "0": 125, "4": 318, "6": 652}}, "sublimation": [{"change": "V2(OiPr)8, crystal → V2(OiPr)8, gas", "static_energy_kJ_per_mol": {"rev-vdW-DF2": 148.7, "r²SCAN-D4": 125.7, "r²SCAN+rVV10": 150.4, "PBE0-D4": 119.1, "range": "31.3 kJ/mol, 23% of their mean size"}, "enthalpy_at_298_K_kJ_per_mol": {"rev-vdW-DF2": 146.2, "r²SCAN-D4": 123.2, "r²SCAN+rVV10": 147.9, "PBE0-D4": 116.6, "range": "31.3 kJ/mol, 23% of their mean size"}, "entropy_at_298_K_and_1_bar_J_per_mol_K": 268, "zero_point_change_kJ_per_mol": -2.4}, {"change": "1/2 V2(OiPr)8, crystal → VC12H28O4 (the monomer), gas", "static_energy_kJ_per_mol": {"rev-vdW-DF2": 121.5, "r²SCAN-D4": 115.6, "r²SCAN+rVV10": 133.6, "PBE0-D4": 107.1, "range": "26.5 kJ/mol, 22% of their mean size"}, "enthalpy_at_298_K_kJ_per_mol": {"rev-vdW-DF2": 117.1, "r²SCAN-D4": 111.2, "r²SCAN+rVV10": 129.2, "PBE0-D4": 102.6, "range": "26.6 kJ/mol, 23% of their mean size"}, "entropy_at_298_K_and_1_bar_J_per_mol_K": 307, "zero_point_change_kJ_per_mol": -6.0}], "vapour_pressure_over_the_crystal": {"°C": [0, 25, 50, 100], "log10_Pa": {"r²SCAN-D4": [-0.2, 1.5, 3.0, 5.4], "r²SCAN+rVV10": [-3.7, -1.6, 0.1, 2.9], "PBE0-D4": [3.0, 4.4, 6.6]}, "K_at_which_it_is_133_Pa_(1_Torr)": {"rev-vdW-DF2": 324, "r²SCAN-D4": 307, "r²SCAN+rVV10": 357, "PBE0-D4": 284, "range": "73 K, 23% of their mean size"}, "share_of_the_molecules_there": {"V2(OiPr)8": {"rev-vdW-DF2": 2.1e-07, "r²SCAN-D4": 9.1e-05, "r²SCAN+rVV10": 1.9e-05, "PBE0-D4": 2.7e-05}, "VC12H28O4 (the monomer)": {"rev-vdW-DF2": 1.0, "r²SCAN-D4": 1.0, "r²SCAN+rVV10": 1.0, "PBE0-D4": 1.0}}}, "parts_of_the_first_static_energy_kJ_per_mol": {"parting_the_rigid_molecules_in_rev-vdW-DF2": 153.8, "their_relaxing_in_the_gas_in_rev-vdW-DF2": -5.1, "the_D4_term_of_r²SCAN-D4": 93.0, "the_D4_term_of_PBE0-D4": 142.7}, "in_rev-vdW-DF2": {"mean_bonds_Å": {"measured": {"V–O": 1.876, "V to V (bridged, and perhaps no bond)": 3.19}, "relaxed_crystal": {"V–O": 1.895, "V to V (bridged, and perhaps no bond)": 3.205}, "gas": {"V–O": 1.894, "V to V (bridged, and perhaps no bond)": 3.206}}, "crystal": {"density_g_per_cm3": 1.206, "short_contacts_between_molecules_Å": {"H···H": 2.13, "C···H": 2.89, "C···C": 3.61}, "lowest_optical_modes_at_Γ_cm-1": "28 33 36 49 53 58 58 61 63 64 69 75", "space_group": "P-1", "hall_symbol": "-P 1", "cell_Å_and_degrees": [9.449, 9.527, 9.844, 109.083, 103.242, 98.514], "fractional_sites": "V 0.3691 0.4103 0.3445; O 0.3568 0.2983 0.1492; O 0.2649 0.2563 0.3750; O 0.2787 0.5509 0.3028; O 0.5807 0.4476 0.4221; C 0.2132 0.0351 0.0322; C 0.2235 0.2052 0.8843; C 0.1970 0.0715 0.4770; C 0.0460 0.2670 0.4604; C 0.4004 0.7360 0.2201; C 0.1184 0.6606 0.1645; C 0.6152 0.1860 0.3404; C 0.7083 0.3717 0.2269; C 0.2225 0.1984 0.0367; C 0.2013 0.2350 0.4870; C 0.2636 0.6079 0.1838; C 0.6787 0.3527 0.3667; H 0.2152 0.0306 0.1428; H 0.3091 0.9952 0.0003; H 0.1089 0.9569 0.9478; H 0.2339 0.3226 0.8863; H 0.1189 0.1318 0.7973; H 0.3187 0.1639 0.8524; H 0.3103 0.0513 0.4940; H 0.1261 0.9909 0.3647; H 0.1507 0.0478 0.5623; H 0.0519 0.3833 0.4603; H 0.9957 0.2565 0.5483; H 0.9718 0.1848 0.3500; H 0.5031 0.6938 0.2349; H 0.4108 0.8322 0.3244; H 0.3910 0.7792 0.1281; H 0.0224 0.5666 0.1419; H 0.0987 0.7014 0.0706; H 0.1250 0.7553 0.2682; H 0.5911 0.1780 0.4422; H 0.6977 0.1188 0.3148; H 0.5115 0.1364 0.2456; H 0.7619 0.4913 0.2503; H 0.6027 0.3353 0.1353; H 0.7848 0.3007 0.1899; H 0.1240 0.2363 0.0664; H 0.2752 0.3161 0.5986; H 0.2576 0.5126 0.0797; H 0.7843 0.3956 0.4598"}, "gas": {"V2(OiPr)8": {"search": "The learned potential OrbMol-v2 relaxed 40 shaken starts, with any groups turned, and no other isomer tried. DFT relaxed the shape that it has in the crystal's start, and the potential's lowest. They ended within 0.3 kJ/mol.", "ligand_atoms_at_bonding_distance": "V has 5 O (×2)", "dipole_D_in_r²SCAN": 0.0, "symmetry_within_0.3_Å": {"symmetry_number": 1}, "lowest_modes_cm-1": "17 24 29 29 41 46 47 48 52 57 65 67", "structure_Å": "V -0.695 -0.562 -1.330; V 0.695 0.562 1.330; O -1.915 -1.871 -1.711; O -1.644 0.815 -1.968; O 0.631 -1.270 -2.325; O 1.915 1.871 1.711; O 1.644 -0.815 1.968; O -0.631 1.270 2.325; O -0.787 -0.776 0.562; O 0.787 0.776 -0.562; C -3.858 -1.367 -3.045; C -2.737 -3.631 -3.130; C -2.838 2.881 -2.056; C -0.886 2.419 -3.603; C 1.140 -3.520 -1.570; C 2.151 -2.527 -3.674; C 3.858 1.367 3.045; C 2.737 3.631 3.130; C 2.838 -2.881 2.056; C 0.886 -2.419 3.603; C -1.140 3.520 1.570; C -2.151 2.527 3.674; C -3.176 -0.416 0.962; C -2.137 -2.706 1.290; C 3.176 0.416 -0.962; C 2.137 2.706 -1.290; C -2.533 -2.126 -2.976; C -1.476 2.211 -2.213; C 0.928 -2.598 -2.765; C 2.533 2.126 2.976; C 1.476 -2.211 2.213; C -0.928 2.598 2.765; C -1.930 -1.198 1.364; C 1.930 1.198 -1.364; H -3.693 -0.293 -2.887; H -4.544 -1.740 -2.267; H -4.335 -1.514 -4.027; H -1.782 -4.171 -3.056; H -3.196 -3.864 -4.104; H -3.403 -4.000 -2.333; H -3.262 2.666 -1.065; H -3.538 2.508 -2.821; H -2.745 3.972 -2.168; H 0.081 1.904 -3.699; H -0.731 3.491 -3.804; H -1.571 2.016 -4.367; H 0.235 -3.554 -0.945; H 1.982 -3.158 -0.957; H 1.370 -4.544 -1.905; H 1.971 -1.831 -4.507; H 2.380 -3.520 -4.090; H 3.028 -2.173 -3.109; H 3.693 0.293 2.887; H 4.544 1.740 2.267; H 4.335 1.514 4.027; H 1.782 4.171 3.056; H 3.196 3.864 4.104; H 3.403 4.000 2.333; H 3.262 -2.666 1.065; H 3.538 -2.508 2.821; H 2.745 -3.973 2.168; H -0.081 -1.904 3.699; H 0.731 -3.491 3.804; H 1.571 -2.016 4.367; H -0.235 3.554 0.945; H -1.982 3.158 0.957; H -1.370 4.544 1.905; H -1.971 1.831 4.507; H -2.380 3.520 4.090; H -3.028 2.173 3.109; H -2.971 0.664 0.996; H -3.996 -0.637 1.664; H -3.498 -0.689 -0.053; H -1.238 -3.249 1.617; H -2.385 -3.011 0.265; H -2.965 -2.992 1.959; H 2.971 -0.664 -0.996; H 3.996 0.637 -1.664; H 3.498 0.689 0.053; H 1.238 3.249 -1.617; H 2.385 3.011 -0.265; H 2.965 2.992 -1.959; H -1.869 -1.757 -3.787; H -0.783 2.610 -1.449; H 0.065 -2.964 -3.353; H 1.869 1.757 3.787; H 0.783 -2.610 1.449; H -0.065 2.964 3.353; H -1.667 -0.912 2.398; H 1.667 0.912 -2.398"}, "VC12H28O4 (the monomer)": {"search": "The learned potential OrbMol-v2 relaxed 56 shaken starts, with its groups turned and its ligands swung about the metal. DFT relaxed the shape that it has in the crystal's start, and the potential's lowest. The first ended lower, by 1.4 kJ/mol. A longer search with the potential, from another seed, then proposed a form. DFT relaxed that, which gained under 0.3 kJ/mol, if anything.", "net_unpaired_electrons": 1, "ligand_atoms_at_bonding_distance": "V has 4 O", "dipole_D_in_r²SCAN": 0.31, "symmetry_within_0.3_Å": {"symmetry_number": 1, "is_chiral": true}, "lowest_modes_cm-1": "16 18 21 25 30 34 36 40 44 79 93 102", "structure_Å": "V -0.050 0.102 0.146; O 1.137 -0.052 -1.189; O 0.355 -1.106 1.410; O -1.641 -0.234 -0.612; O -0.077 1.738 0.884; C 2.722 -1.870 -1.256; C 1.605 -0.971 -3.355; C 0.260 -1.874 3.678; C -1.254 -2.846 1.884; C -3.308 1.478 -0.943; C -2.840 -0.310 -2.689; C 2.182 1.963 1.780; C 1.361 3.380 -0.158; C 1.459 -1.281 -1.872; C -0.548 -1.604 2.416; C -2.260 0.599 -1.613; C 0.991 2.668 1.139; H 2.574 -2.055 -0.182; H 3.563 -1.170 -1.381; H 2.985 -2.822 -1.744; H 0.676 -0.536 -3.753; H 1.832 -1.887 -3.923; H 2.421 -0.249 -3.511; H 0.762 -0.957 4.021; H 1.029 -2.636 3.476; H -0.393 -2.239 4.486; H -1.812 -2.606 0.967; H -1.960 -3.241 2.631; H -0.513 -3.628 1.654; H -2.844 2.096 -0.160; H -4.086 0.851 -0.482; H -3.784 2.144 -1.680; H -2.050 -0.933 -3.136; H -3.310 0.284 -3.487; H -3.600 -0.975 -2.250; H 1.873 1.420 2.685; H 2.956 2.695 2.058; H 2.627 1.241 1.075; H 0.477 3.871 -0.592; H 1.754 2.655 -0.887; H 2.130 4.147 0.026; H 0.620 -1.993 -1.730; H -1.304 -0.821 2.631; H -1.480 1.244 -2.068; H 0.576 3.403 1.856"}}}, "run_times": ["r²SCAN single point on a molecule, to choose its spin, in VASP, 5 runs (90 atoms): 152 to 432 s each on 32 vCPUs (AMD EPYC).", "rev-vdW-DF2 relaxation of a crystal and its cell in VASP (90 atoms): 2,355 s on 16 vCPUs (AMD EPYC).", "rev-vdW-DF2 force constants of a crystal by finite differences in VASP, 7 runs (180 atoms): 4,020 to 5,724 s each on 16 vCPUs (AMD EPYC, Intel Xeon).", "phonons and free energies from the force constants, in Phonopy (90 atoms): 3 s on 4 vCPUs (AMD EPYC).", "single points on a crystal, up to r²SCAN+rVV10, in VASP (90 atoms): 1,070 s on 16 vCPUs (AMD EPYC).", "single points on a crystal, up to PBE0, in VASP (90 atoms): 8,203 s on 32 vCPUs (Intel Xeon).", "rev-vdW-DF2 single point on a molecule in its crystal's shape, in VASP (90 atoms): 2,239 s on 32 vCPUs (AMD EPYC).", "a search of a molecule's shapes, with the learned potential OrbMol-v2, 3 runs (45 to 90 atoms): 153 to 628 s each on 8 vCPUs (AMD EPYC, Intel Xeon).", "rev-vdW-DF2 relaxation of a molecule in VASP, 2 runs (90 atoms): 2,402 to 3,990 s each on 32 vCPUs (AMD EPYC).", "rev-vdW-DF2 force constants of a molecule by finite differences in VASP, 28 runs (90 atoms): 1,953 to 4,985 s each on 32 vCPUs (AMD EPYC, Intel Xeon).", "single points on a molecule, up to r²SCAN+rVV10, in VASP (90 atoms): 2,643 s on 32 vCPUs (AMD EPYC).", "single points on a molecule, up to PBE0, in VASP (90 atoms): 6,894 s on 32 vCPUs (AMD EPYC).", "r²SCAN single point on a molecule, to choose its spin, in VASP, 2 runs (45 atoms): 130 to 186 s each on 16 vCPUs (AMD EPYC).", "rev-vdW-DF2 relaxation of a molecule in VASP, 3 runs (45 atoms): 569 to 2,182 s each on 16 vCPUs (AMD EPYC, Intel Xeon).", "rev-vdW-DF2 force constants of a molecule by finite differences in VASP, 7 runs (45 atoms): 2,441 to 4,948 s each on 16 vCPUs (AMD EPYC, Intel Xeon).", "single points on a molecule, up to r²SCAN+rVV10, in VASP (45 atoms): 1,387 s on 16 vCPUs (AMD EPYC).", "single points on a molecule, up to PBE0, in VASP (45 atoms): 1,627 s on 16 vCPUs (Intel Xeon)."]}